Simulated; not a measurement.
{"formula": "InRhCl6", "space_group": "C2", "property": "one free layer's structure and bands, and the energy to peel it off the crystal", "method": {"name": "r²SCAN+rVV10, with HSE06 for the gap that is marked so", "program": "dft", "known_error": "In our tests its exfoliation energies lay within the wide scatter of measurements for three crystals and 35% under the one measurement for a fourth, the gaps of 11 monolayers were on average a fifth narrower than tunnelling spectra give on a substrate (which itself narrows them), and the ionisation energies of three dichalcogenides were within 0.15 eV of the usual values on a substrate, so that with the narrow gaps their affinities came out 0.4 to 0.6 eV too large, while wide-gap BN's ionisation energy was 1.5 eV too small. Those tests were all without HSE06."}, "notes": ["The layer's values leave out spin–orbit coupling.", "The shortest contact between the crystal's layers is Cl–Cl.", "The layer was relaxed with about 14 Å of vacuum between its images, keeping its symmetry, and wasn't tested for distortions or unstable vibrations. Its cell is converged to about 0.3% by its stress, with any steps made between relaxations in fixed cells.", "The space group and the ground state are the bulk crystal's, as are the sizes of the errors in the later notes, though their warnings about the method hold for the layer too.", "The remaining notes are on the crystal's structure and ground state.", "In our tests on compounds of Rh, Ir, Pd, Pt or Au with oxygen or a halogen, the gap in r²SCAN+rVV10 was typically 30 to 50% narrower than HSE06's, which may itself be too wide."], "caution": "Some of these results are doubtful; see the notes after them.", "values": {"exfoliation_energy_meV_per_Å2": 12.5, "exfoliation_energy_meV_per_atom": 52, "layer_band_gap_eV": 2.47, "layer_gap_is_direct": null, "layer_least_direct_gap_eV": 2.47, "layer_least_direct_gap_at": "a point 0.7 of the way from Γ to K", "layer_band_gap_hse06_eV": 3.82, "layer_ionisation_energy_eV": 7.36, "layer_electron_affinity_eV": 4.9, "layer_magnetic_order": "none", "layer_thickness_between_outermost_nuclei_Å": 2.74, "layer_strain_when_freed_percent": {"least": -0.1, "greatest": 0.2}, "layer_spacing_in_the_crystal_Å": 5.77, "shortest_contact_between_layers_Å": 3.56}, "structure": {"free_layer": {"layer_group_in_its_standard_setting": "p312", "cell": {"a": 6.214, "b": 6.214, "gamma": 120.0}, "columns": ["element", "x", "y", "height_Å"], "atoms": [["In", 0.3333, 0.6667, 0.0], ["Rh", 0.0, 0.0, 0.0], ["Cl", 0.0071, 0.6969, -1.369], ["Cl", 0.3031, 0.3102, -1.369], ["Cl", 0.6898, 0.9929, -1.369], ["Cl", 0.0071, 0.3102, 1.369], ["Cl", 0.3031, 0.9929, 1.369], ["Cl", 0.6898, 0.6969, 1.369]], "relaxed_in": "r²SCAN+rVV10"}, "bulk_crystal": {"cell": {"a": 6.221, "b": 10.74, "c": 6.108, "beta": 109.3}, "sites": [["In", "2a", 0, 0, 0], ["Rh", "2a", 0, 0.3333, 0], ["Cl", "4c", 0.2245, 0.178, 0.239], ["Cl", "4c", 0.232, 0.3358, 0.7659], ["Cl", "4c", 0.2342, 0.4859, 0.2371]], "relaxed_in": "r²SCAN+rVV10", "starting_structure": "a calculated one from the Open Quantum Materials Database"}}, "ground_state": {"method": "r²SCAN+rVV10", "program": "dft", "energy_above_hull_meV_per_atom": 0, "magnetic_order": "none"}, "notes_on_the_results": {"notes": ["The layer's gap comes out indirect, with its valence top at M and its conduction bottom at a point 0.6 of the way from Γ to K, but by under 0.1 eV, too little for the method to settle.", "In HSE06, by the DFT code, at the same positions and without spin–orbit coupling, the layer's gap is 3.82 eV, direct or nearly so. The crystal's gap in HSE06 is 3.42 eV."]}, "run_times": {"this_property": ["r²SCAN+rVV10 single point, 9 runs (8 atoms): from 6 s to 13 s (both of those: 80 k-points) on 4 vCPUs (AMD EPYC), summing to 79 s.", "r²SCAN+rVV10 relaxation in a fixed cell, 4 runs (8 atoms, 16 k-points, cell with vacuum, 4 steps): 11 to 15 s each on 4 vCPUs (AMD EPYC), summing to 52 s.", "r²SCAN+rVV10 single point with band energies, 2 runs (8 atoms, 16 k-points, cell with vacuum): 10 s (bands at 18 k-points) and 11 s (bands at 22 k-points) on 4 vCPUs (AMD EPYC).", "r²SCAN+rVV10 single point with band energies (8 atoms, 16 k-points, bands at 64 k-points, cell with vacuum): 14 s on 16 vCPUs (AMD EPYC).", "HSE06 single point with band energies (8 atoms, 32 k-points, bands at 2 k-points, cell with vacuum): 27 s on 32 vCPUs (AMD EPYC).", "HSE06 single point with band energies (8 atoms, 60 k-points, bands at 7 k-points): 18 s on 16 vCPUs (AMD EPYC).", "Together these used 33 vCPU-minutes."]}}